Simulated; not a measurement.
{"formula": "CoRhZnGe", "space_group": "F-43m", "property": "magnetic ground state among collinear orders", "method": {"name": "r²SCAN", "program": "dft", "known_error": "On metals of V to Ni other than oxides and halides in our tests, it told rightly whether a magnet has a net moment or is an antiferromagnet in 82 of 96, made strong magnets' net moments 14% too large on average, and gave moments to 13 of 22 that have no magnetic order. Its competing phases and elements may have used any of our builds. Put on one zero, their energies agreed within 0.13 meV per atom in nine of ten, but about one magnetic run in fifty ended in another state."}, "notes": ["The moments are spins alone, and a site's is that within a sphere whose radius is about 0.4 of its atom's shortest bond.", "r²SCAN puts the magnetic metals Cr, Fe and Co too low in energy beside many of their compounds, so one that has been made can seem unstable, most of all where that element is among its competing phases.", "Plain r²SCAN's moments in the antiferromagnetic metals that we tested were about right where the measured ones are large, but 1 to 2 μB too high where those are about 2 μB or less. Plain r²SCAN also gives moments, small or large, to many metals that have no magnetic order."], "caution": "Some of these results are doubtful; see the notes after them.", "values": {"magnetic_order": "antiferromagnetic", "kind_of_order_is_decided_in_this_method": true, "net_moment_μB_per_formula_unit": 0.0, "site_moments_μB": {"Co": [1.27, -1.27]}, "list_of_orders": [{"order": "the ground state's order (spins opposed in 2/3 of the Co–Co pairs at 4.16 Å and none at 5.88 Å)", "energy_meV_per_magnetic_atom": -101}, {"order": "spins opposed in 2/3 of the Co–Co pairs at 4.16 Å and 1/3 at 5.88 Å", "energy_meV_per_magnetic_atom": -83}, {"order": "parallel spins", "energy_meV_per_magnetic_atom": 0}, {"order": "spins opposed in half of the Co–Co pairs at 4.16 Å and all at 5.88 Å", "energy_meV_per_magnetic_atom": 53}]}, "structure": {"cell": {"a": 5.879}, "sites": [["Co", "4a", 0, 0, 0], ["Rh", "4b", 0.5, 0.5, 0.5], ["Zn", "4c", 0.25, 0.25, 0.25], ["Ge", "4d", 0.75, 0.75, 0.75]], "relaxed_in": "r²SCAN", "starting_structure": "a calculated one from the Open Quantum Materials Database"}, "ground_state": {"method": "r²SCAN", "program": "dft", "energy_above_hull_meV_per_atom": 74}, "notes_on_the_results": {"notes": ["By their coarse meshes of k-points, the list's energies can be several meV off.", "Spins are opposed in 2/3 of the Co–Co pairs at 4.16 Å and in none at 5.88 Å. The spins form alternating (100) layers, 2.9 Å apart.", "This is the lowest state found from five collinear starts. The list's distances and energies, per Co, are from rougher runs with fewer k-points, on the structure relaxed from parallel spins. With the full k-points, and relaxed only where that promised a gain, this state lies 102 meV per Co below parallel spins. Relaxing this order promised next to no gain, so its structure is the one to which the parallel start relaxed. The list leaves out the state without moments, which lies at +102."]}}